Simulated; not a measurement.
{"formula": "Cs2CoF6", "space_group": "Fm-3m", "property": "magnetocrystalline anisotropy and orbital moments", "method": {"name": "r²SCAN with spin–orbit coupling, by second variation with a local stand-in for r²SCAN's exchange–correlation kernel in the spins' response", "program": "dft", "known_error": "On insulators with first-row d³ or high-spin d⁵ ions in our tests, it missed the measured anisotropy by up to 0.35 meV per magnetic atom."}, "notes": ["These values belong to the calculated collinear order, which may well not be the real one, and another order would have others.", "The finest k-mesh has 1,728 points, with 104 empty bands and a smearing of 0.1 eV.", "By its cubic symmetry the crystal has no anisotropy of second order.", "The remaining notes are on the crystal's structure and ground state.", "In our tests on five chlorides and bromides, the gap in r²SCAN with a U was up to 1.5 eV too narrow. We have tested no fluoride, whose gap may be several eV too narrow.", "r²SCAN+U can choose the wrong magnetic order, or give one to a crystal that really has none."], "caution": "Some of these results are doubtful; see the notes after them.", "values": {"anisotropy_constant_MJ_per_m3": null}, "structure": {"cell": {"a": 8.906}, "sites": [["Cs", "8c", 0.25, 0.25, 0.25], ["Co", "4a", 0, 0, 0], ["F", "24e", 0.2012, 0, 0]], "relaxed_in": "r²SCAN+U (U = 2.3 eV on Co)", "starting_structure": "a measured one from the Crystallography Open Database"}, "ground_state": {"method": "r²SCAN+U", "program": "dft", "energy_above_hull_meV_per_atom": 0, "magnetic_order": "ferromagnetic", "kind_of_order_is_decided_in_this_method": false}, "notes_on_the_results": {"notes": ["The cell in which it was calculated lacks the crystal's cubic symmetry, so the constant below is only that cell's error, and isn't given as a value.", "None of the figures below is given as a value, since r²SCAN loses the gap that the crystal has in its ground state.", "Spin–orbit coupling is added to the collinear state by second variation. In r²SCAN the spin moments within atomic spheres are Co 0.75 μB. This calculation leaves out the U, so its moments and gap differ from the ground state's. The net spin moment gives μ₀M = 0.07 T.", "The easy axis comes out as [1 −1 1]. Spins at right angles to it, along [110], cost 6.95 meV per magnetic atom more, so K = 6.31 MJ/m³, to within about 5.73 from the k-points and their smearing.", "Orbital moments within atomic spheres, in second variation, with the spins along [1 −1 1] and then along [110], and positive where parallel to the atom's spin: Co 0.330 and 0.054; F 0.005 and 0.002 μB.", "The remaining notes are on the crystal's structure and ground state.", "The magnetic order is undecided, since the lowest states are too close to rank with confidence.", "The gap depends on the order: in r²SCAN+U and on the same k-points, another state, with opposed spins and no net moment, has a gap that is 0.06 eV wider."]}, "run_times": {"this_property": ["r²SCAN single point with force-theorem magnetic anisotropy, 2 runs (9 atoms, spin-polarised): 26 s (4×4×4 k-mesh) and 43 s (6×6×6 k-mesh) on 4 vCPUs (AMD EPYC).", "r²SCAN single point with force-theorem magnetic anisotropy (9 atoms, 6×6×6 k-mesh, 12×12×12 k-mesh for the non-self-consistent bands, spin-polarised): 47 s on 16 vCPUs (AMD EPYC).", "pymatgen, Ewald sums of magnetic dipoles: 1 s on 4 vCPUs (AMD EPYC).", "Together these used 17 vCPU-minutes."]}}